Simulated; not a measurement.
{"formula": "WSe2", "space_group": "P6_3/mmc", "property": "a dopant's or impurity's charge states, levels and formation energy", "of": {"defect": "interstitial Pt"}, "series": ["Guests between the atoms in WSe2 (P6_3/mmc)", "Pt between the atoms in different crystals"], "results": {"r²SCAN+rVV10": {"method": {"name": "r²SCAN+rVV10 supercell at one k-point, searched from several starting structures in PBEsol, corrected for its size, and set against HSE06's band edges, with the energies of the states that are stable or nearly so from a larger supercell of 114 atoms at four k-points", "program": "VASP 6.6.1 for the supercells and the alignment of the band edges, and our DFT code for the host's permittivities, gap in HSE06 and competing phases, with our own scripts for the search, the relaxations and the size correction", "known_error": "As it's run here, against 10 measured levels of interstitials (all in Si or Ge), this method was 0.08 eV off on average, or 7% of the gap (18% at worst), where guessing mid-gap is 27% off. Any that it didn't find in the gap (2) count as at its edge. That passed our mark. As it's run here, against 33 measured levels of 4d and 5d metals on a site (21 in Si or Ge), this method was 0.18 eV off on average, or 14% of the gap (35% at worst), and mostly too high, where guessing mid-gap is 26% off. Any that it didn't find in the gap (5) count as at its edge. That passed our mark. The tests of the method as it's run here weren't blind: the calculation, and our rules for which values count, were refined after results on those cases had been seen, though nothing was fitted to them. Formation energies were checked only for 8 interstitial 3d metals in Si, and were 0.43 eV (16%) from measured ones on average, and mostly too low.", "formation_energies": "They are VASP's, all raised by 0.02 eV, which is our DFT code's difference from it on single points at a charge of 0, each with its own elements. That is because VASP's PAW files here are lighter."}, "values": {"host_band_gap_in_HSE06_eV": 1.5, "stable_charges": [0], "further_charges_may_be_stable": true, "transition_levels": [], "formation_energy_with_fermi_level_at_valence_band_top_eV": {"+2": 3.02, "+1": 2.6, "0": 2.45, "-1": 4.64}, "formation_energy_with_fermi_level_in_mid_gap_eV": 2.45, "growth_for_these_energies": {"favours_the_defect": "most", "chemical_potentials_from_elements_at_0_K_eV": {"Pt": -0.19}, "in_equilibrium_with": ["solid WPt₂ from the Materials Project", "solid Pt₅Se₄ from the Materials Project"]}}, "bader_charges": {"method": "Bader's partition of r²SCAN+rVV10's density in our DFT code, on VASP's structures and spins, in units of e. They are usually much smaller than formal charges.", "by_the_cell's_charge": {"0": {"guest": -0.22, "nearest_neighbours": [{"element": "Se", "count": 4, "mean_charge": -0.51, "in_the_perfect_crystal": -0.59}]}}}, "second_code": {"method": "Our DFT code repeated the stable states in r²SCAN+rVV10 as single points on VASP's structures and spins, with its own PAW files and its own energies of the elements. It then searched each for a lower electronic state, with the spin free and the atoms held. The structures, the band edges, any change in a larger supercell and any hydrogen-like estimate are taken from the first calculation, so those aren't checked.", "formation_energy_from_the_elements_in_mid_gap": {"VASP_eV": 2.24, "dft_eV": 2.26, "difference_as_percent": 0.9}, "search_by_charge": {"0": "It found no state more than 0.05 eV lower."}}}, "HSE06": {"method": {"name": "HSE06 supercell at one k-point, with the atoms relaxed from where r²SCAN+rVV10 left them after a search in PBEsol, and corrected for its size, with r²SCAN+rVV10's changes of energy in a larger supercell of 114 atoms at four k-points", "program": "Our DFT code, after the semilocal runs in VASP 6.6.1, with our own scripts for the search, the relaxations and the size correction", "known_error": "As it's run here, against 9 measured levels of interstitials (all in Si or Ge), this method was 0.13 eV off on average, or 12% of the gap (28% at worst), where guessing mid-gap is 26% off. Any that it didn't find in the gap (2) count as at its edge. That missed our pass mark, since it lacked over a fifth of the levels. It gave no value for 1 more. As it's run here, against 33 measured levels of 4d and 5d metals on a site (21 in Si or Ge), this method was 0.12 eV off on average, or 10% of the gap (32% at worst), and mostly too high, where guessing mid-gap is 26% off. Any that it didn't find in the gap (6) count as at its edge. That passed our mark. The tests of the method as it's run here weren't blind: the calculation, and our rules for which values count, were refined after results on those cases had been seen, though nothing was fitted to them."}, "values": {"host_band_gap_eV": 1.51, "stable_charges": [0], "transition_levels": []}}, "DD-RSH-CAM": {"method": {"name": "DD-RSH-CAM supercell at one k-point, with the atoms relaxed from where r²SCAN+rVV10 left them after a search in PBEsol, and corrected for its size, with r²SCAN+rVV10's changes of energy in a larger supercell of 114 atoms at four k-points", "program": "Our DFT code, after the semilocal runs in VASP 6.6.1, with our own scripts for the search, the relaxations and the size correction", "known_error": "As it's run here, against 9 measured levels of interstitials (all in Si or Ge), this method was 0.23 eV off on average, or 20% of the gap (54% at worst), and mostly too high, where guessing mid-gap is 26% off. Any that it didn't find in the gap (2) count as at its edge. That missed our pass mark, since it lacked over a fifth of the levels. It gave no value for 1 more. As it's run here, against 31 measured levels of 4d and 5d metals on a site (21 in Si or Ge), this method was 0.17 eV off on average, or 13% of the gap (32% at worst), and mostly too high, where guessing mid-gap is 25% off. Any that it didn't find in the gap (6) count as at its edge. That passed our mark. It gave no value for 2 more. The tests of the method as it's run here weren't blind: the calculation, and our rules for which values count, were refined after results on those cases had been seen, though nothing was fitted to them."}, "values": {"host_band_gap_eV": 1.51, "stable_charges": [0], "further_charges_may_be_stable": true, "transition_levels": []}}}, "agreement": "The functionals r²SCAN+rVV10, HSE06 and DD-RSH-CAM agree that this defect stays neutral, with no donor or acceptor level. Further charges may be stable in r²SCAN+rVV10 and DD-RSH-CAM. These results aren't independent: the hybrids start from r²SCAN+rVV10's structures and spins, or from each other's, and try no other charge, and r²SCAN+rVV10 takes HSE06's band edges.", "formation_energy_from_the_elements_in_mid_gap": {"about": "The guest comes from its element at 0 K, and any atom that it replaces returns to its own, so no compound limits their chemical potentials. The Fermi level is in the middle of HSE06's gap, and each method has its own lowest charge there. The elements have r²SCAN's structures and magnetic orders in each method, but for weak moments and moves worth under 0.05 eV, and any change that r²SCAN found in a larger supercell is added in each. Unless it's noted otherwise, the r²SCAN and rev-vdW-DF2 values are VASP's, shifted by our DFT code's difference from it on single points in r²SCAN. The HSE06 value comes from the same code and supercells as its levels, with no dispersion forces. The rev-vdW-DF2 value comes from single points in VASP on r²SCAN's structures and spins, at each charge within 0.5 eV of the lowest in r²SCAN. HSE06's and rev-vdW-DF2's formation energies haven't been checked against measurements. HSE06's value rests on elemental Pt, and a hybrid is poorly suited to a metal with partly filled d bands.", "r²SCAN+rVV10": {"program": "VASP, shifted towards our DFT code", "charge": 0, "energy_eV": 2.26}, "HSE06": {"program": "our DFT code", "charge": 0, "energy_eV": 2.02, "by_charge_with_fermi_level_at_valence_band_top_eV": {"0": 2.02}}, "rev-vdW-DF2": {"program": "VASP, shifted towards our DFT code", "charge": 0, "energy_eV": 2.3}, "agreement": {"on_the_sign": "they agree", "spread_eV": 0.28, "spread_as_percent_of_the_mean_size": 13}}, "explaining_quantities": {"about": "These are for the first supercell, and the charges that came out stable, except those whose energy is only an estimate. Each functional relaxes from the last one's structure, and stops once it's predicted to gain under 8 meV more (16 in r²SCAN, after its first step), so distances may be a few hundredths of an Å off its own minimum, or still the last one's. One k-point can split bonds that should be equal, by as much as 6% for a soft centre in a narrow gap, and so a splitting of that size doesn't show a real distortion. A guest's move off its site may be false too. Orbitals are Kohn–Sham ones at the supercell's one k-point, which misses the band edges, and count from that functional's own valence-band top with no correction for the cell's charge, so they aren't transition levels. The nearest atoms needn't all be bonded.", "host_band_edges_on_r²SCAN+rVV10's_structure_with_the_mean_potentials_aligned": {"r²SCAN+rVV10": {"valence_band_top_eV": 0.0, "conduction_band_bottom_eV": 1.12}, "HSE06": {"valence_band_top_eV": -0.2, "conduction_band_bottom_eV": 1.3}}, "host_static_permittivity_in_r²SCAN_principal_values": [6.3, 14.6, 14.6], "r²SCAN+rVV10": {"moments_and_shares": "within VASP's atomic spheres", "by_charge": {"0": {"nearest_atoms_Å": {"Se": [2.31, 2.41, 2.42, 2.42], "W": [2.82]}, "largest_move_of_a_host_atom_Å": 0.21, "the_cell's_moment_μB": 0, "highest_filled_orbital": {"eV": -0.04, "percent_on_the_guest": 13}, "lowest_empty_orbital": {"eV": 1.47, "percent_on_the_guest": 1}}}}, "HSE06": {"moments_and_shares": "Hirshfeld's and Voronoi's, in our DFT code", "by_charge": {"0": {"nearest_atoms_Å": {"Se": [2.31, 2.41, 2.42, 2.43], "W": [2.8]}, "largest_move_of_a_host_atom_Å": 0.21, "the_cell's_moment_μB": 0, "highest_filled_orbital": {"eV": -0.05, "percent_on_the_guest": 12}, "lowest_empty_orbital": {"eV": 1.89, "percent_on_the_guest": 1}}}}, "DD-RSH-CAM": {"moments_and_shares": "Hirshfeld's and Voronoi's, in our DFT code", "by_charge": {"+1": {"is_settled": false, "nearest_atoms_Å": {"Se": [2.32, 2.41, 2.42, 2.42], "W": [2.82]}, "largest_move_of_a_host_atom_Å": 0.21, "the_cell's_moment_μB": 1, "moment_on_the_guest_μB": 0.16, "highest_filled_orbital": {"eV": -0.19, "percent_on_the_guest": 7}, "lowest_empty_orbital": {"eV": 0.3, "percent_on_the_guest": 13}}, "0": {"nearest_atoms_Å": {"Se": [2.31, 2.41, 2.43, 2.43], "W": [2.81]}, "largest_move_of_a_host_atom_Å": 0.21, "the_cell's_moment_μB": 0, "highest_filled_orbital": {"eV": -0.05, "percent_on_the_guest": 11}, "lowest_empty_orbital": {"eV": 1.89, "percent_on_the_guest": 1}}}}}, "structure": {"host": {"relaxed_in": "r²SCAN+rVV10", "relaxed_by": "our DFT code", "cell": {"a": 3.3, "c": 13.151}, "sites": [["W", "2c", "1/3", "2/3", 0.25], ["Se", "4f", "1/3", "2/3", 0.6234]], "starting_structure": "a measured one from the Crystallography Open Database"}, "defect_in_r²SCAN+rVV10": {"supercell_vectors_Å": [[9.9, 0.0, 0.0], [4.95, 8.574, 0.0], [0.0, 0.0, 13.151]], "the_16_nearest_atoms_from_the_guest_by_charge_Å": {"0": [["Se", 0.02, 0.01, -2.31], ["Se", -1.8, -1.03, 1.22], ["Se", 1.83, -1.02, 1.22], ["Se", 0.03, 2.09, 1.22], ["W", 0.01, 0.01, 2.82], ["Se", -3.27, 0.0, -2.16], ["Se", -1.64, -2.84, -2.16], ["Se", -1.63, 2.87, -2.15], ["Se", 1.67, -2.84, -2.15], ["Se", 3.31, 0.0, -2.16], ["Se", 1.66, 2.87, -2.16], ["Se", 0.02, -3.8, 1.24], ["Se", -3.28, 1.92, 1.24], ["Se", 3.33, 1.93, 1.25], ["W", -1.67, -0.96, -3.86], ["W", 1.72, -0.96, -3.85]]}}}, "notes": {"on all the methods": ["Charges from +4 to −2 were calculated, in a supercell of 54 atoms whose images lie 9.9 Å apart. There, at one mean-value k-point, away from Γ, VASP relaxed 60 defect structures with PBEsol, and then, with r²SCAN+rVV10, the best at each charge that the defect held. A relaxation stops, often at its first step in the second functional, once it is predicted to gain under 4 meV more in the first or 8 meV in the second (16 after its first step), and that gain is counted. One that runs out of steps may have up to 50 meV left. The size correction (after Kumagai and Oba) uses a static permittivity of 6.4 to 14.6 by axis. That correction takes the crystal as uniform, and served for the search's comparisons of sites, structures and spins in PBEsol and r²SCAN+rVV10, and for relaxation energies. For the formation energies and levels it was then replaced, in each functional and supercell, by a like correction for a Gaussian charge in a stack of dielectric slabs, one for each layer, with 0.7 Å of vacuum between them and the same overall permittivities. That includes a dipole across the nearest gap between layers, whose size was matched to the far atoms' potentials. None of the tests against measurements used the slabs. Of the structures in PBEsol, 36 began from random places, at charges of +2, +1 and 0. Where PBEsol left other forms near the best there, the lowest few were relaxed in r²SCAN+rVV10 too. Last, four in PBEsol began from the best structure of a nearby charge. That stage found no clearly lower state that is counted.", "Only its likeliest places and some random ones were calculated, so a lower one may have been missed.", "A guest that takes a host atom's site, and leaves that atom between the others, can count as this defect too, but the search often misses such forms. The values aren't compared with those of the two as separate defects, which may cost less.", "Only the nearest neighbours are listed, so longer bonds may be left out.", "Every value leaves out spin–orbit coupling, which in r²SCAN+rVV10 narrows the host's gap by 0.08 eV (7%). It is strong in the 5d shell of Pt, so any level or spin that involves that shell is less sure.", "The host was relaxed with its symmetry kept. On a coarser k-mesh that both codes took, VASP's gap with the supercell's PAW files differs from our DFT code's in HSE06 by +0.019 eV (+1.3%), and in DD-RSH-CAM by +0.040 eV (+2.7%).", "DD-RSH-CAM's share of exact exchange comes from the electronic permittivity in r²SCAN, and wasn't made self-consistent. Fitted to the screening in the random-phase approximation on r²SCAN's bands, its inverse range is 1.36 Å⁻¹.", "The search can still miss a lower structure. In 91 settled defects of a random sample, twelve further random starting structures at each charge that they held lowered the least energy at some Fermi level by over 0.1 eV in 11, in r²SCAN's first supercell. The median of those falls was 0.4 eV (17% of the gap), and the largest 1.9 eV. Counting unstable charges too, 27 of 424 states fell by over 0.1 eV. This record's values include no such further random structures.", "To scale any error here, 0.1 eV is 6.7% of this crystal's gap in HSE06. The tests and other runs of ours that the methods' notes cite mostly used earlier builds of the programs."], "on r²SCAN+rVV10": ["Aligned by the mean electrostatic potential, HSE06's valence-band top lies 0.20 eV below r²SCAN+rVV10's, and its conduction-band bottom 0.18 eV above r²SCAN+rVV10's, whose gap is 1.12 eV with the supercell's settings. Unless it is said below, a deep level stays put while those edges move, so its depth changes by that edge's shift.", "With r²SCAN+rVV10, VASP also relaxed the states that are stable or nearly so in a larger supercell, of 114 atoms whose images lie 14.4 Å apart, and corrected them likewise. That changed their energies by +0.02 eV at +1 and +0.01 eV at 0. In that cell they and the perfect crystal were last relaxed with four k-points in place of one, which by itself changed their energies by up to 0.01 eV, except that a state with a trapped or a widely spread carrier kept one, and takes that change from a state without it. The results include those changes, while the structures are the first cell's. Any other charge takes the change of the nearest one that was repeated. Counting from the valence-band top, the first cell alone gave no level in the gap.", "The defect is neutral at every Fermi level, with no level in the gap. No positive state was found to be stable in the gap (though the crossing (+1/0) lies only 0.15 eV inside the valence band).", "At a charge of 0, it has 4 Se at 2.31 to 2.42 Å.", "From its element at 0 K, whatever else that would form, it costs 0.19 eV less.", "Each layer's mean position in its plane was held, since in a supercell one defect can make whole layers slide, as it couldn't in a large crystal. Where Pt has a partly filled d or f shell, its levels are less sure, since r²SCAN misplaces such a shell. At a charge of +1 the defect misses being stable only because an empty level with a wide orbital is taken to move with the valence-band top. If that level is really the defect's own, the defect may turn positive in the gap after all.", "These numbers aren't settled, and are only for information. With the Fermi level at the valence-band top, the formation energy came out at 6.61 eV at a charge of −2.", "At a charge of +2 and +1, where it isn't stable, the last carriers may be the band's own, which only so small a cell holds near the defect.", "The chemical potentials rest on energies at 0 K in r²SCAN+rVV10, by our DFT code, of the elements, the host and any competing phases, each relaxed within its symmetry and searched for lower magnetic states in small cells. Those phases were picked from lists of known and predicted crystals by earlier calculations and learned potentials' estimates, so one may have been missed. Unmeasured cells that seem to be only the host with a little of the guest weren't counted."], "on HSE06": ["Our DFT code then relaxed the perfect cell and five of the defect's structures in HSE06, on the same lattice but without dispersion forces. The perfect cell's atoms moved by up to 0.01 Å, which gained 0.03 eV, and the defect's structures were given the same moves beforehand. The valence-band top and the gap of 1.51 eV are HSE06's by our DFT code for the crystal's own cell, whose atoms were relaxed likewise, but on a k-mesh and with its symmetry kept. That widened the gap by 0.01 eV.", "At each structure's end our DFT code searched for a lower electronic state, with the net spin free. The atoms were held in that search, so it can miss a state that is lower only once they have moved. For the states that count it found none more than 0.03 eV lower.", "With r²SCAN+rVV10, VASP also relaxed the states that are stable or nearly so in a larger supercell, of 114 atoms whose images lie 14.4 Å apart, and corrected them likewise. That changed their energies by +0.02 eV at +1 and +0.01 eV at 0. In that cell they and the perfect crystal were last relaxed with four k-points in place of one, which by itself changed their energies by up to 0.01 eV, except that a state with a trapped or a widely spread carrier kept one, and takes that change from a state without it. HSE06 wasn't run in that cell, and its energies at those charges are given the same changes. Any other charge takes the change of the nearest one that was repeated.", "The defect is neutral at every Fermi level, with no level found in the gap. No positive state was found to be stable in the gap (though the crossing (+1/0) lies only 0.02 eV inside the valence band). No negative state was found to be stable in the gap.", "Counting from the valence-band top, the study from r²SCAN+rVV10's energies, in HSE06's gap of 1.50 eV on r²SCAN's structure, has no level in the gap.", "At a charge of 0, it has 4 Se at 2.31 to 2.43 Å and 1 W at 2.80 Å.", "The defect's own relaxation in HSE06 gained 0.01 eV at +2, 0.01 eV at +1, 0.01 eV at 0, 0.01 eV at −1 and 0.01 eV at −2.", "Each layer's mean position in its plane was held, since in a supercell one defect can make whole layers slide, as it couldn't in a large crystal. Where Pt has a partly filled d or f shell, its levels are less sure, since its starting structures and spins come from semilocal functionals, and a hybrid too can misplace such a shell."], "on DD-RSH-CAM": ["Our DFT code then relaxed the perfect cell and five of the defect's structures in DD-RSH-CAM, on the same lattice but without dispersion forces. The perfect cell's atoms moved by up to 0.01 Å, which gained 0.02 eV, and the defect's structures were given the same moves beforehand. The valence-band top and the gap of 1.51 eV are DD-RSH-CAM's by our DFT code for the crystal's own cell, whose atoms were relaxed likewise, but on a k-mesh and with its symmetry kept. That widened the gap by 0.01 eV. DD-RSH-CAM's share of exact exchange falls from 100% at short range to 8% at long range, which is the inverse of the crystal's electronic permittivity, and is half way between at 0.4 Å. Where a band edge is made of d levels whose shell isn't full, DD-RSH-CAM's gap can be far too wide: by 1 to 3 eV in the monoxides from MnO to NiO (Liu et al., 2020, J. Phys.: Condens. Matter 32, 015502). In our tests it is 0.7 eV too wide in TiO₂, whose shell is empty, and in LiCoO₂, whose cobalt has no moment, it is 6.5 eV where HSE06 gives 4.2.", "A carrier is widely spread in the hybrid. In so small a cell such a hole's exchange with itself and the size correction tend to make its level too deep, and it may really be shallow. The levels beside a charge of +1 aren't settled.", "A charge of +1 isn't counted, since its last carriers are probably the band's own, which only so small a cell holds near the defect.", "At each structure's end our DFT code searched for a lower electronic state, with the net spin free. The atoms were held in that search, so it can miss a state that is lower only once they have moved. For the states that count it found none more than 0.03 eV lower.", "With r²SCAN+rVV10, VASP also relaxed the states that are stable or nearly so in a larger supercell, of 114 atoms whose images lie 14.4 Å apart, and corrected them likewise. That changed their energies by +0.02 eV at +1 and +0.01 eV at 0. In that cell they and the perfect crystal were last relaxed with four k-points in place of one, which by itself changed their energies by up to 0.01 eV, except that a state with a trapped or a widely spread carrier kept one, and takes that change from a state without it. DD-RSH-CAM wasn't run in that cell, and its energies at those charges are given the same changes. Any other charge takes the change of the nearest one that was repeated.", "As the Fermi level rises through the gap, the defect's charge seems to go from +1 to 0. (+1/0) isn't settled, and came out 0.01 eV above the valence-band top and 1.50 eV below the conduction-band bottom. No negative state was found to be stable in the gap.", "Counting from the valence-band top, the study from r²SCAN+rVV10's energies, in HSE06's gap of 1.5 eV, has no level in the gap.", "At a charge of +1, with one unpaired electron and 41% of the atoms' spin on one Pt and four W, it has 4 Se at 2.32 to 2.42 Å and 1 W at 2.82 Å. At a charge of 0, it has 4 Se at 2.31 to 2.43 Å and 1 W at 2.81 Å.", "The defect's own relaxation in DD-RSH-CAM gained 0.01 eV at +2, 0.01 eV at +1, 0.00 eV at 0, 0.00 eV at −1 and 0.00 eV at −2. At a charge of +1 a carrier has a wide orbital, which in so small a cell gains up to 0.15 eV too much by exchange with itself, so it may be bound that much less.", "Each layer's mean position in its plane was held, since in a supercell one defect can make whole layers slide, as it couldn't in a large crystal. Where Pt has a partly filled d or f shell, its levels are less sure, since its starting structures and spins come from semilocal functionals, and a hybrid too can misplace such a shell."]}, "run_times": ["HSE06 single point, with a search for lower states, in our DFT code (54 atoms): 301 s on 8 vCPUs (AMD EPYC).", "HSE06 relaxation, with a search for lower states, in our DFT code, 6 runs (54 to 55 atoms): 198 to 950 s each on 8 vCPUs (AMD EPYC).", "HSE06 band edges of the host in our DFT code (6 atoms): 7 s on 16 vCPUs (AMD EPYC).", "HSE06 relaxation of the host's own cell in our DFT code (6 atoms): 26 s on 8 vCPUs (Intel Xeon).", "HSE06 band edges of the host in our DFT code (6 atoms): 41 s on 8 vCPUs (Intel Xeon).", "DD-RSH-CAM single point, with a search for lower states, in our DFT code (54 atoms): 548 s on 8 vCPUs (AMD EPYC).", "DD-RSH-CAM relaxation, with a search for lower states, in our DFT code, 6 runs (54 to 55 atoms): 205 to 3,160 s each on 8 vCPUs (AMD EPYC, Intel Xeon).", "DD-RSH-CAM band edges of the host in our DFT code (6 atoms): 7 s on 16 vCPUs (AMD EPYC).", "DD-RSH-CAM relaxation of the host's own cell in our DFT code (6 atoms): 17 s on 8 vCPUs (Intel Xeon).", "DD-RSH-CAM band edges of the host in our DFT code (6 atoms): 17 s on 8 vCPUs (AMD EPYC).", "HSE06 single point of a reference in our DFT code (1 atoms): 9 s on 8 vCPUs (AMD EPYC).", "r²SCAN+rVV10 single point, with a search for lower states, in our DFT code, 2 runs (54 to 55 atoms): 109 to 169 s each on 8 vCPUs (AMD EPYC, Intel Xeon).", "r²SCAN+rVV10 single point of a reference in our DFT code (1 atoms): 4 s on 8 vCPUs (AMD EPYC)."]}